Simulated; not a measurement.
{"formula": "Ba2Rh3Ge", "space_group": "R-3m", "property": "optical response and colour of a metal", "method": {"name": "r²SCAN", "program": "dft", "known_error": "In our tests on 21 metals, its reflectance near 633 nm missed the measured one by 4 percentage points in the median, but by 19 to 28 in copper, TiN and AuAl₂, and in an earlier test by 38 in VN."}, "notes": ["The spectrum is that of independent particles, without local fields or spin–orbit coupling. The free electrons' damping isn't calculated, but taken as 0.1 eV. The transitions between bands are smeared by 0.1 eV, and their lifetimes, which would smooth peaks and dips, are left out.", "A reflectance is a flat surface's at normal incidence, and the colour is that of its mirror reflection in daylight. They and ε are means over polarisations. The film is free-standing and has that mean ε, and the sunlight is AM1.5G. The sphere is far smaller than the wavelength, and a value for a range is a mean over photon energy.", "The lowest plasmon is taken as the first energy at which ε₁ rises through zero with an ε₂ under 2, or under 5 if that zero is sharp. The strongest peak of energy loss can lie far higher. Over 8 eV ε₁ often grazes zero, so the plasmon can be many eV wide, and another zero could have counted. Its energy hasn't been tested against measurement."], "values": {"unscreened_plasma_energy_of_free_electrons_eV": 3.83, "least_unscreened_plasma_energy_over_polarisations_eV": 3.7, "polarisation_of_plasmon_and_onset": "none, as they are those of the mean ε", "lowest_plasmon_eV": 11.75, "interband_onset_eV": null, "reflectance_percent": {"450 nm": 46, "550 nm": 53, "633 nm": 56, "650 nm": 55}, "permittivity_at_633_nm": {"ε1": -1.4, "ε2": 21}, "interband_ε2": {"0.5 eV": 30, "0.75 eV": 28, "1 eV": 24, "1.25 eV": 22, "1.5 eV": 34, "2 eV": 20, "3 eV": 11, "5 eV": 7.1}, "plasmonic_quality_−ε1/ε2_at_633_nm": 0.07, "colour_CIELAB": {"L*": 78, "a*": 1, "b*": 7, "C*": 7}, "sunlight_absorbed_by_an_opaque_piece_percent": 46, "daylight_through_a_10_nm_film_percent": 27, "width_of_hyperbolic_range_eV": 0.0, "absorption_of_a_small_sphere_in_water_um2_per_um3": {"400 to 700 nm": 18, "700 to 1350 nm": 5.0}, "mean_interband_ε2_from_800_to_2500_nm": 27}, "structure": {"cell": {"a": 5.86, "c": 12.364}, "sites": [["Ba", "6c", 0, 0, 0.3686], ["Rh", "9d", 0.5, 0, 0.5], ["Ge", "3a", 0, 0, 0]], "relaxed_in": "r²SCAN", "starting_structure": "a calculated one from the Alexandria database"}, "ground_state": {"method": "r²SCAN", "program": "dft", "energy_above_hull_meV_per_atom": 63, "magnetic_order": "none"}, "notes_on_the_results": {"notes": ["The free electrons' plasma energy is 3.83 eV (3.7 across c and 4.1 along c). The mean ε₁ first rises through zero at 0.80 eV, but with an ε₂ of 30 that is too damped to count as a plasmon. The lowest zero that is sharp, or has little loss, is the plasmon at 11.75 eV.", "Up to 8 eV, the mean ε₂ of the transitions between bands has a local peak of 36 at 1.4 eV. It is already over 1 at 0.3 eV, the lowest energy that is looked at, so no onset is given. A clear window, in which it stays under 1 just above the plasmon, is looked for only where the plasmon lies under 5 eV.", "At 633 nm, depending on the polarisation, it reflects 54% across c and 59% along c, a contrast of 5 points.", "The absorption of a small sphere of it in water has no strong, clear peak between 0.5 and 5 eV, but rises to 68 μm² per μm³ by 5 eV. The sphere's plasmon needs ε₁ near −3.5 and a small ε₂.", "From 6.32 eV to 7.11 eV, ε₁ is negative for one polarisation and positive for another, and that is the widest of several such stretches. But to count as hyperbolic it has to be larger in size than ε₂ in both, and no such range is 0.05 eV wide. Within that stretch it comes nearest at 6.88 eV, where ε is 0.52 + 4.7i across c and −2.4 + 4.0i along c."]}, "run_times": {"this_property": ["r²SCAN single point with independent-particle optics (6 atoms, 8×8×8 k-mesh, 105 bands, k·p interpolation between the k-points): 1.8 min on 4 vCPUs (Intel Xeon)."]}}